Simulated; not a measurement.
{"formula": "CsAgPb2Cl7", "space_group": "I-4m2", "property": "optical response and colour of a metal", "method": {"name": "r²SCAN+rVV10", "program": "dft", "known_error": "In our tests on 21 metals, its reflectance near 633 nm missed the measured one by 4 percentage points in the median, but by 19 to 28 in copper, TiN and AuAl₂, and in an earlier test by 38 in VN."}, "notes": ["The spectrum is that of independent particles, without local fields or spin–orbit coupling. The free electrons' damping isn't calculated, but taken as 0.1 eV. The transitions between bands are smeared by 0.1 eV, and their lifetimes, which would smooth peaks and dips, are left out.", "A reflectance is a flat surface's at normal incidence, and the colour is that of its mirror reflection in daylight. They and ε are means over polarisations. The film is free-standing and has that mean ε, and the sunlight is AM1.5G. The sphere is far smaller than the wavelength, and a value for a range is a mean over photon energy.", "The lowest plasmon is taken as the first energy at which ε₁ rises through zero with an ε₂ under 2, or under 5 if that zero is sharp. The strongest peak of energy loss can lie far higher."], "caution": "Some of these results are doubtful; see the notes after them.", "values": {"unscreened_plasma_energy_of_free_electrons_eV": 2.09, "least_unscreened_plasma_energy_over_polarisations_eV": 0.17, "polarisation_of_plasmon_and_onset": "across c", "lowest_plasmon_eV": 1.25, "interband_onset_eV": null, "width_of_clear_window_above_plasmon_eV": 0.77, "reflectance_percent": {"450 nm": 11, "550 nm": 10, "633 nm": 9, "650 nm": 9}, "permittivity_at_633_nm": {"ε1": 3.4, "ε2": 0.82}, "interband_ε2": {"0.5 eV": 2.3, "0.75 eV": 1.3, "1 eV": 0.25, "1.25 eV": 0.24, "1.5 eV": 0.51, "2 eV": 0.88, "3 eV": 1.0, "5 eV": 3.0}, "colour_CIELAB": {"L*": 38, "a*": 2, "b*": -3, "C*": 3}, "sunlight_absorbed_by_an_opaque_piece_percent": 80, "daylight_through_a_10_nm_film_percent": 88, "width_of_hyperbolic_range_eV": 0.51, "absorption_of_a_small_sphere_in_water_um2_per_um3": {"400 to 700 nm": 5.6, "700 to 1350 nm": 12}, "mean_interband_ε2_from_800_to_2500_nm": 0.65}, "structure": {"cell": {"a": 5.466, "c": 21.901}, "sites": [["Cs", "2a", 0, 0, 0], ["Ag", "2c", 0, 0.5, 0.25], ["Pb", "4e", 0, 0, 0.3707], ["Cl", "2b", 0, 0, 0.5], ["Cl", "4e", 0, 0, 0.2459], ["Cl", "4f", 0, 0.5, 0.1217], ["Cl", "4f", 0, 0.5, 0.6131]], "relaxed_in": "r²SCAN+rVV10", "starting_structure": "a calculated one from the Alexandria database"}, "ground_state": {"method": "r²SCAN+rVV10", "program": "dft", "energy_above_hull_meV_per_atom": 109, "magnetic_order": "none"}, "notes_on_the_results": {"notes": ["The free electrons' plasma energy is 2.09 eV (2.6 across c and 0.2 along c). The plasmon is given for light polarised across c, where the crystal conducts best. With the transitions between bands, the lowest plasmon lies at 1.25 eV, where that polarisation's ε₁ rises through zero and ε₂, with the free electrons' part, is 0.65. By axis, the lowest plasmons are: 1.25 eV across c and 0.66 eV along c.", "Up to 8 eV, the mean ε₂ of the transitions between bands has local peaks of 1.3 at 2.8 eV, 4.1 at 4.8 eV and 4.2 at 5.9 eV. For light polarised across c, the ε₂ of the transitions between bands is already over 1 at 0.3 eV, the lowest energy that is looked at, so no onset is given. But it falls under 1 higher up. Counting only energies below 5 eV, it stays there longest from 0.85 eV, and that stretch ends at 2.02 eV. It stays under 1 from the plasmon up to 2.02 eV, which is a clear window of 0.77 eV.", "At 633 nm, depending on the polarisation, it reflects 8% across c and 12% along c, a contrast of 4 points.", "Between 0.5 and 5 eV, a small sphere of it in water absorbs with its most prominent peak at 0.98 eV, where its cross-section for each volume is 60 μm² per μm³ and ε is −3.3 + 1.1i for the polarisation that absorbs most. The sphere's plasmon needs ε₁ near −3.5 and a small ε₂.", "From 0.67 eV to 1.18 eV the crystal is hyperbolic: ε₁ is negative for one polarisation and positive for another, and in both larger in size than ε₂. The loss matters least at 0.96 eV, where ε is −3.6 + 1.2i across c and 3.1 + 0.03i along c. Its lower end is set by the positive ε₁, and just beyond it ε is 0.01 + 0.08i along c. Its upper end is set by the negative ε₁, and just beyond it ε is −0.52 + 0.60i across c.", "Along the direction that has next to no free electrons, ε₁ is negative near 0.6 eV, just above a strong transition between bands. Local fields would move that resonance up, and its lifetime, which the smearing here gives no far tail, would weaken it. So a contrast, a colour or a hyperbolic range that rests on it is unreliable.", "The remaining notes are on the crystal's structure and ground state.", "The ground state's Fermi level lies about 0.8 eV below a gap of about 2.6 eV, with 1 hole between them for every 11 atoms.", "In our runs, under 1% of the halogen-rich crystals that began from a measured structure were metals without moments. So the real crystal may distort, split its valences or take moments, and have a gap, though HSE06 seldom opened one in such a metal's own structure."]}, "run_times": {"this_property": ["r²SCAN+rVV10 single point with independent-particle optics (11 atoms, 243 k-points, 142 bands, k·p interpolation between the k-points): 99 s on 4 vCPUs (Intel Xeon)."]}}